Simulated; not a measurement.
{"formula": "HfTi4Bi", "space_group": "C2/m", "property": "electric field gradients and quadrupole couplings", "method": {"name": "r²SCAN", "program": "dft", "known_error": "In our tests on 74 crystals, none a known magnet or with a U, 83 quadrupole couplings lay typically 10% from the measured ones, but small ones can be far off, and in four salts with nearly degenerate d orbitals Fe's Mössbauer splittings were mostly 1.6 to 3 times too large."}, "notes": ["The gradients are for atoms at rest. Vzz is the tensor's principal value of largest size. A coupling is the size of eQVzz/h, for the isotope's tabulated quadrupole moment Q (Stone, IAEA, INDC(NDS)-0833, 2021, and for Bi arXiv:2503.19488). A site's number counts its element's sites in the structure's order. The gradients are calculated with harder PAW data than usual, which can change the gradients at elements other than Bi by about a tenth.", "Spin–orbit coupling is left out, which can move the gradients at and beside Hf and Bi. In our tests it moved some heavy elements' by next to nothing, and Bi's in Bi₂Se₃ by over half.", "The gradients are those of the magnetic state, whose order, uneven filling of the orbitals or slight distortion can give a site a gradient or an asymmetry that the structure's symmetry forbids. Where it makes a site's atoms differ, the largest is given. An NQR line leaves out the hyperfine field of that order, which would split it.", "The remaining notes are on the crystal's structure and ground state.", "r²SCAN can give a metal moments that are too large, or that the real one lacks, and can choose the wrong order."], "caution": "Some of these results are doubtful; see the notes after them.", "values": {"sites": {"Hf": {"Vzz_1e21_V_per_m2": 31.7, "asymmetry": 0.06, "isotope": "177Hf", "quadrupole_coupling_size_MHz": 2580, "highest_NQR_line_MHz": 553}, "Ti1": {"Vzz_1e21_V_per_m2": -3.86, "asymmetry": 0.35, "isotope": "49Ti", "quadrupole_coupling_size_MHz": 23.1, "highest_NQR_line_MHz": 4.88}, "Ti2": {"Vzz_1e21_V_per_m2": -3.67, "asymmetry": 0.87, "isotope": "49Ti", "quadrupole_coupling_size_MHz": 21.9, "highest_NQR_line_MHz": 4.32}, "Bi": {"Vzz_1e21_V_per_m2": -7.84, "asymmetry": 0.2, "Vzz_axis": "at 43° to its shortest bond (to Ti)", "isotope": "209Bi", "quadrupole_coupling_size_MHz": 80.0, "highest_NQR_line_MHz": 13.3}}}, "structure": {"cell": {"a": 10.162, "b": 3.741, "c": 6.431, "beta": 108.57}, "sites": [["Hf", "2a", 0, 0, 0], ["Ti", "4i", 0.3256, 0, 0.1569], ["Ti", "4i", 0.3248, 0, 0.6662], ["Bi", "2c", 0, 0, 0.5]], "relaxed_in": "r²SCAN", "starting_structure": "a calculated one from the Alexandria database"}, "ground_state": {"method": "r²SCAN", "program": "dft", "energy_above_hull_meV_per_atom": 9, "magnetic_order": "antiferromagnetic"}, "notes_on_the_results": {"notes": ["By Löwdin's projections, Bi's p orbital along the axis of Vzz holds 1.28 electrons, and the two across it 1.28 each on average. These counts move charge from anions to cations, so they compare only between sites with like neighbours, and to about 0.03 electron. In our tests an imbalance of under 0.2 electron followed the gradient poorly.", "At Hf, Ti1 and Ti2, a coarser mesh of k-points may change the gradient by up to a quarter, or by 0.04 × 10²¹ V/m² where it is small.", "Where the asymmetry is near 1, Vzz's sign and axis say little.", "The remaining notes are on the crystal's structure and ground state.", "In its magnetic order, a distortion strains the crystal by up to 0.5%, which is averaged out in the structure that is given."]}, "run_times": {"this_property": ["r²SCAN single point with electric field gradients (12 atoms, 864 k-points, spin-polarised, 800 eV cutoff): 3.9 min on 32 vCPUs (AMD EPYC).", "r²SCAN single point with electric field gradients (12 atoms, 432 k-points, spin-polarised, 800 eV cutoff): 3.0 min on 16 vCPUs (AMD EPYC).", "r²SCAN single point (12 atoms, 432 k-points, spin-polarised): 1.9 min on 16 vCPUs (AMD EPYC).", "Together these used 3.4 vCPU-hours."]}}